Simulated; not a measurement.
{"film": "amorphous InGaZnO₄ of low density (5.53 g/cm³)", "defect": "two H in an oxygen vacancy", "series": "Pairs of H in oxygen vacancies in amorphous InGaZnO₄ of low density (5.53 g/cm³), from site to site", "method": "Plane-wave PAW DFT in our DFT code, at the one k-point (¼, ¼, ¼) and at the film's own fixed lattice. r²SCAN found the structures, with the middle of a smooth cutoff at 330 eV in the searches and then at 540 eV. HSE06, DD-PBE0 and HISS are single points at those structures, at 510 eV. DD-PBE0 has 1/ε∞ = 0.292 of exact exchange, by the film's calculated ε∞, and HISS is a double range-separated hybrid. An even number of electrons was relaxed without spin, and then tested for a lower magnetic state in r²SCAN, but in the hybrids only at saddles with a narrow gap. \"HSE06, relaxed\" is no single point, but has each structure converged again in HSE06. At each charge DFT relaxed starting structures about the site, and for a full shell that stayed there a learned potential proposed more. The lowest form at the site was taken, which needn't be the lowest in the cell. Where hops were searched, it then settled, step by step, into any lower minimum that it reaches with its electrons kept, either over less than 0.2 eV or, if that minimum is no hop away, by a way no higher than its lowest hop. Values are for the settled form unless they say otherwise. At charge 0 only forms with both H on metals were searched, and others may lie lower. At +2, which was searched less widely, the pair is H₂, or one H on metal with a hydroxyl near it. A formation energy has the Fermi level at the conduction edge, counts O from ½O₂ and H from ½H₂ at rest, and has Kumagai and Oba's correction for a charge's images. A level (q/q′) is the Fermi level at which those charges tie. Levels are counted from the same method's conduction edge in the perfect cell, with its atoms at rest, so a negative one is in the gap and a positive one in the band. That edge is at Γ, from a 2×2×2 mesh. Electrons that spread over more than a quarter of the atoms are the band's, and give no value. Atoms' shares and charges, lengths and harmonic wavenumbers are r²SCAN's. A free energy adds the ideal gas and three modes for each atom that comes or goes, and no other change in the film's vibrations or edges. To see whether the glass itself had relaxed, each full shell's form was undone, with any missing O put back in the best of up to 25 holes. A form one hop away wasn't, and may include such a gain. It's the end of one of the lowest few hops, and others may end lower. In, Ga and Zn count as bonded to O within 2.65, 2.35 and 2.5 Å, and to H within 2.45, 2.2 and 2.25. A bond to O is broken or made if it passes that by 0.15 Å on both sides. Coordinates are in Å from the O, the vacant site, the H or the middle of two H.", "film's_making": "The film is modelled by 8 cubic, periodic and stoichiometric cells of 168 atoms, with no surface and no hydrogen of their own. A learned potential cooled each from a melt, at 10 K/ps from 1,900 to 700 K, in a swollen box that it then released, which left it less dense, with wider voids. r²SCAN relaxed the cells to zero pressure, though a cube keeps a shear stress of about 1 GPa, and aged them: it put a vacancy (neutral, and +2) or a proton at each O, or a hydride beside each metal atom, relaxed, undid that and relaxed again, and kept any form that was over 0.04 eV lower with no O–O or metal–metal bond. A wider search can still find lower ones. A sputtered or ALD film isn't made so, and its structure may differ.", "known_errors": "At 34 sites r²SCAN's search was repeated with twice the effort and another seed. Of their 60 forms, 49 kept their energy within 0.05 eV. Seven came out lower, by up to 0.4 eV (about 30% of r²SCAN's gap), and four higher, by up to 0.75. Forms in five compositions were relaxed again in cells eight times as large, in r²SCAN at the lower cutoff and with no new search. Some bare vacancies then gave their electrons to the band, and fell by 0.4 to 1.5 eV (30% of r²SCAN's gap or more), so the small cell can hold forms that a film wouldn't. They were all three neutral ones whose filled level lay within 0.3 eV of the conduction edge, three of 13 from there to 0.7, and seven of nine at +1 within 0.6, but none of 13 deeper forms. With electrons kept at the defect, 39 levels moved by 0.05 eV (root mean square; 4% of that gap), and 81 formation energies by 0.06, but 20 others, in which more than five atoms move over 0.5 Å, by 0.18 (15%). At the same structures, 16 r²SCAN levels differed in VASP by 0.04 eV, and 40 formation energies by 0.07 (root mean squares; 3 and 5% of the gap). From each method's conduction edge, 29 levels lay on average 0.57 eV higher in r²SCAN than in the RPA with G₀W₀'s edge, and 0.40 higher in HSE06 (19 and 14% of G₀W₀'s gap). DD-PBE0's and HISS's differed from the RPA's by 2 and 5% of it (root mean squares), though their gaps are 17% wider.", "lab_check": "We found no measured thermodynamic level or formation energy of this defect in an amorphous film, so those and their trends with composition are unchecked. HSE06's gap of amorphous InGaZnO₄ is 21% under measured ones, and DD-PBE0's and HISS's are 8 to 9% over.", "cell": {"atoms": "In24 Ga24 Zn24 O96", "side_Å": 13.11, "film's_density_g/cm³": 5.53}, "site": "cell 1, site 111 (InGa2), an O that was chosen at random, apart from its cell's others", "that_O_in_the_perfect_film": {"its_metals_(and_how_many_O_each_has)": "Ga at 1.81 Å (4 O), Ga at 1.90 Å (4 O), In at 2.14 Å (6 O)", "Bader_charge_e": -1.31, "electron's_potential_energy_over_the_mean_at_O_eV": 0.33, "atoms_within_3.5_Å_xyz": "O 0.00 0.00 0.00; Ga 0.52 -1.62 0.62; Ga 1.00 1.61 0.01; In -0.69 0.15 -2.02; O 0.17 2.05 -1.60; O 1.14 -1.27 -2.22; O -0.39 -1.77 2.24; O 2.79 0.93 -0.06; O 0.50 2.46 1.59; Zn 2.69 -0.84 -1.06; O -0.24 -2.98 -0.39; O 2.34 -1.79 0.66; O -2.76 0.23 -1.62; O -2.51 1.48 1.38; O 1.75 -0.03 2.85"}, "cell's_gap_eV": {"r²SCAN": 1.36, "HSE06": 2.53, "DD-PBE0": 3.64, "HISS": 3.42, "HSE06, relaxed": 2.61}, "calculated_static_permittivity_in_the_correction": 11.0, "charges": [{"charge": "+2", "starting_structures": "31, of which 2 went to another place or bonding", "hydrogen_is": "one H on metal and a hydroxyl", "hydrogen": [{"nearest_O_Å": 2.617, "its_metals": "Ga at 1.60 Å (3 O), In at 2.20 Å (5 O)", "other_H_Å": 2.394, "Bader_charge_e": -0.46}, {"nearest_O_Å": 0.971, "next_O_Å": 2.37, "between_those_O_Å": 2.9, "nearest_O's_metals": "Zn at 2.19 Å (4 O), In at 2.20 Å (5 O), In at 2.28 Å (6 O)", "other_H_Å": 2.394, "Bader_charge_e": 0.59}], "from_the_chosen_site_Å": 1.35, "film's_change": {"furthest_move": "Ga by 0.63 Å", "move_over_0.5_Å": "1 Ga and 1 O", "bonds_broken": "1 Zn–O", "bonds_made": "1 Ga–O"}, "atoms_within_3.5_Å_xyz": "H 1.19 0.10 0.11; H -1.19 -0.10 -0.11; O -1.33 0.19 -1.03; In 0.64 0.41 -2.00; Ga 1.78 -1.26 0.69; O -1.15 1.67 1.46; Zn -1.86 2.18 -0.27; O 1.05 -2.67 -0.26; O 0.89 -1.47 2.32; O 1.32 2.26 -1.38; O 2.39 -0.92 -2.07; O 0.11 -1.44 -3.03", "H's_wavenumbers_cm⁻¹": [3681, 1764, 877, 815, 689, 665], "formation_energy_eV": {"r²SCAN": 2.2, "HSE06": 2.46, "DD-PBE0": 3.4, "HISS": 3.35, "HSE06, relaxed": 2.53}, "of_which_the_images'_correction_in_r²SCAN_eV": 0.45, "to_add_for_a_free_energy_eV": {"for its O, against 0.2 bar of O₂": {"100 °C": -0.4}, "for its H, against 0.05 bar of H₂": {"100 °C": 0.76}, "note": "Those two gases can't be in equilibrium together. In H₂, water sets a far lower potential for O, which wasn't calculated."}}, {"charge": "+1", "starting_structures": "2, of which 2 gave electrons to the conduction band", "no_form": "r²SCAN found none here, and the hybrids weren't tried."}, {"charge": "0", "starting_structures": "39", "hydrogen_is": "two H on metals", "hydrogen": [{"nearest_O_Å": 2.656, "its_metals": "Ga at 1.58 Å (3 O), In at 2.28 Å (5 O)", "other_H_Å": 4.704, "Bader_charge_e": -0.44}, {"nearest_O_Å": 2.778, "its_metals": "Ga at 1.65 Å (3 O), Zn at 1.76 Å (3 O)", "other_H_Å": 4.704, "Bader_charge_e": -0.44}], "from_the_chosen_site_Å": 2.58, "film's_change": {"furthest_move": "O by 1.46 Å", "move_over_0.5_Å": "2 O and 1 Ga", "bonds_broken": "1 In–O, 1 Ga–O and 1 Zn–O", "bonds_made": "1 In–O, 1 Ga–O and 1 Zn–O"}, "H's_wavenumbers_cm⁻¹": [1828, 1626, 949, 851, 589, 581], "formation_energy_eV": {"r²SCAN": 3.31, "HSE06": 3.23, "DD-PBE0": 3.24, "HISS": 3.38, "HSE06, relaxed": 3.25}, "formation_energy_at_the_chosen_site,_before_it_settles_eV": {"r²SCAN": 4.34, "HSE06": 4.31, "DD-PBE0": 4.38, "HISS": 4.72, "HSE06, relaxed": 4.32}, "to_add_for_a_free_energy_eV": {"for its O, against 0.2 bar of O₂": {"100 °C": -0.4}, "for its H, against 0.05 bar of H₂": {"100 °C": 0.63}, "note": "Those two gases can't be in equilibrium together. In H₂, water sets a far lower potential for O, which wasn't calculated."}}], "level_(+2/0)_from_the_conduction_edge_eV": {"r²SCAN": 0.56, "HSE06": 0.39, "DD-PBE0": -0.08, "HISS": 0.02, "HSE06, relaxed": 0.36}, "stable_charge_at_the_conduction_edge,_before_any_hop": {"r²SCAN": "+2", "HSE06": "+2", "DD-PBE0": "0", "HISS": "+2", "HSE06, relaxed": "+2"}, "those_methods_agree_on_it": false, "formation_energy_of_this_site's_vacancy_with_no_H,_before_any_settling_elsewhere,_by_charge_eV": {"+2": {"r²SCAN": 2.84, "HSE06": 3.03, "DD-PBE0": 3.98, "HISS": 3.95, "HSE06, relaxed": 3.08}, "0": {"r²SCAN": 3.54, "HSE06": 3.33, "DD-PBE0": 3.42, "HISS": 3.75, "HSE06, relaxed": 3.31}}, "energy_of_filling_it_from_H₂,_for_each_H,_with_electrons_at_the_conduction_edge_eV": {"from charge 0 to 0": {"r²SCAN": 0.4, "HSE06": 0.49, "DD-PBE0": 0.48, "HISS": 0.49, "HSE06, relaxed": 0.51}, "from charge +2 to 0": {"r²SCAN": 0.75, "HSE06": 0.64, "DD-PBE0": 0.2, "HISS": 0.38, "HSE06, relaxed": 0.62}}, "notes": ["At charge 0, it settled outside the places or the bonding that were searched, and the values are for where it went."], "note_on_the_runs": "A run of rough relaxations has up to four, with the time of all and the steps of the longest.", "run_times": ["rough r²SCAN relaxations of a search, in our DFT code, 24 runs (168 to 169 atoms): 42 to 576 s each on 8 vCPUs (AMD EPYC).", "relaxations with a learned potential, and not DFT, 2 runs (169 atoms): 5 to 6 s each on one shared H100.", "r²SCAN relaxation and single point, in our DFT code, 3 runs (169 atoms): 220 to 262 s each on 8 vCPUs (AMD EPYC).", "single points in HSE06, DD-PBE0, HISS, with the search for lower states, in our DFT code, 4 runs (168 to 169 atoms): 39 to 41 s each on one H200.", "HSE06 relaxation and single point, in our DFT code, 4 runs (168 to 169 atoms): 20 to 28 s each on one H200.", "r²SCAN force constants by finite differences, in our DFT code, 3 runs (168 to 169 atoms): 247 to 770 s each on 8 vCPUs (AMD EPYC).", "the molecule O₂ in each method, in our DFT code (2 atoms): 229 s on 8 vCPUs (AMD EPYC).", "the molecule H₂ in each method, in our DFT code (2 atoms): 53 s on one H200.", "r²SCAN relaxation and single point, in our DFT code (168 atoms): 12 s on one H200.", "single points in r²SCAN, HSE06, DD-PBE0, HISS, with the search for lower states, in our DFT code (168 atoms): 120 s on one H200.", "single points in HSE06, with the search for lower states, in our DFT code (168 atoms): 39 s on one H200."]}